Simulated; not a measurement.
{"formula": "Pt8AuB5", "space_group": "C2/m", "property": "Bader charges", "method": {"name": "r²SCAN, with Bader's analysis of the density", "program": "our DFT code", "known_error": "In our tests on over 100 crystals, our DFT code's and VASP's mean charges of an element differed by 0.01 e in the median, and by about 0.3 e at most, in perchlorates, where our DFT code's match a calculation with all the electrons."}, "notes": ["Sites are numbered by element in the order of the structure's list, and are given only where an element's atoms differ by 0.05 e or more.", "A Bader charge is not an oxidation state: in a salt it's usually smaller, and in an alloy it also counts how the atoms share the space.", "Our own script averages the atoms' charges, and gives any maximum of the density on a bond between two like atoms of a non-metal or metalloid to those atoms.", "Electrons between the atoms, as in an electride, count as an atom's unless the density has a maximum there.", "The values leave out spin–orbit coupling."], "values": {"mean_charges_e": {"Pt": -0.27, "Au": -0.1, "B": 0.45}, "charges_of_unlike_sites_e": {"Pt1": -0.23, "Pt2": -0.23, "Pt3": -0.28, "Pt4": -0.33, "B1": 0.38, "B2": 0.48, "B3": 0.45}, "mean_basin_volumes_Å3": {"Pt": 16.6, "Au": 19.3, "B": 6.0}}, "structure": {"cell": {"a": 17.549, "b": 3.397, "c": 6.396, "beta": 107.29}, "sites": [["Pt", "4i", 0.0725, 0, 0.6708], ["Pt", "4i", 0.2616, 0, 0.3386], ["Pt", "4i", 0.3304, 0, 0.9954], ["Pt", "4i", 0.4114, 0, 0.6753], ["Au", "2a", 0, 0, 0], ["B", "2d", 0, 0.5, 0.5], ["B", "4i", 0.1579, 0, 0.448], ["B", "4i", 0.1988, 0, 0.8379]], "relaxed_in": "r²SCAN", "starting_structure": "a calculated one from the Alexandria database"}, "ground_state": {"method": "r²SCAN", "program": "our DFT code", "energy_above_hull_meV_per_atom": 88, "magnetic_order": "none"}, "run_times": {"this_property": ["Our DFT code, r²SCAN single point with Bader charges (14 atoms, 512 k-points): 41 s on 16 vCPUs (Intel Xeon)."]}}